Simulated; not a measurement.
{"formula": "LaAu3Zn4", "space_group": "P4/mmm", "property": "Bader charges", "method": {"name": "r²SCAN, with Bader's analysis of the density", "program": "our DFT code", "known_error": "In our tests on over 100 crystals, our DFT code's and VASP's mean charges of an element differed by 0.01 e in the median, and by about 0.3 e at most, in perchlorates, where our DFT code's match a calculation with all the electrons."}, "notes": ["Sites are numbered by element in the order of the structure's list, and are given only where an element's atoms differ by 0.05 e or more.", "A Bader charge is not an oxidation state: in a salt it's usually smaller, and in an alloy it also counts how the atoms share the space.", "Our own script averages the atoms' charges, and gives any maximum of the density on a bond between two like atoms of a non-metal or metalloid to those atoms.", "Electrons between the atoms, as in an electride, count as an atom's unless the density has a maximum there.", "The values leave out spin–orbit coupling."], "structure": {"cell": {"a": 4.209, "c": 8.954}, "sites": [["La", "1a", 0, 0, 0], ["Au", "1b", 0, 0, 0.5], ["Au", "2h", 0.5, 0.5, 0.1546], ["Zn", "4i", 0, 0.5, 0.3297]], "relaxed_in": "r²SCAN", "starting_structure": "a calculated one from the Alexandria database"}, "values": {"mean_charges_e": {"La": 1.69, "Au": -1.08, "Zn": 0.39}, "charges_of_unlike_sites_e": {"Au1": -1.01, "Au2": -1.12}, "mean_basin_volumes_Å3": {"La": 22.4, "Au": 25.4, "Zn": 15.0}}, "ground_state": {"method": "r²SCAN", "program": "our DFT code", "energy_above_hull_meV_per_atom": 51, "magnetic_order": "none"}, "run_times": {"this_property": ["Our DFT code, r²SCAN single point with Bader charges (8 atoms, 576 k-points): 25 s on 4 vCPUs (AMD EPYC)."]}}